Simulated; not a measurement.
{"formula": "Ra2MgMoO6", "space_group": "Fm-3m", "property": "spin–orbit splittings at the band edges", "method": {"name": "r²SCAN with spin–orbit coupling", "program": "dft", "known_error": "In our tests on 11 semiconductors with no atom heavier than tellurium, r²SCAN's split-off energies were typically 5% under the measured ones (in Carrier and Wei, arXiv:cond-mat/0403409), while its gaps are usually too narrow, and its spin splittings have had only one test against measurement (Sakano et al., arXiv:1205.3005)."}, "notes": ["The bands, and so the gap, were made self-consistent with spin–orbit coupling, with no atom moved.", "The crystal has an inversion, which with time reversal keeps every level twofold, so no band's spins are split.", "The ground state's gap with the coupling is from another run, whose band edges were sought in another way.", "Coordinates of k are in the reciprocal axes of the conventional cell.", "The remaining notes are on the crystal's structure and ground state.", "Nearly all the compounds of Ra from which the hull is built are copies of like elements' compounds, so a missing competing phase is likelier than usual.", "The gap in r²SCAN is typically 20 to 30% too narrow, by our tests."], "structure": {"cell": {"a": 8.227}, "sites": [["Ra", "8c", 0.25, 0.25, 0.25], ["Mg", "4a", 0, 0, 0], ["Mo", "4b", 0.5, 0.5, 0.5], ["O", "24e", 0.2643, 0, 0]], "relaxed_in": "r²SCAN", "starting_structure": "a guess, made by putting other elements into another crystal's structure, with its cell estimated from like compounds, by learned potentials and a fit to DFT's volumes"}, "values": {"r²SCAN_gap_without_the_coupling_eV": 2.54, "r²SCAN_gap_with_the_coupling_eV": 2.49, "valence_top_at": "near k = (0.11, 0.11, 0.11)", "conduction_bottom_at": "X", "valence_spin_splitting_meV": 0, "valence_spin_splitting_coefficient_α_eV_Å": 0, "conduction_spin_splitting_meV": 0, "conduction_spin_splitting_coefficient_α_eV_Å": 0}, "ground_state": {"method": "r²SCAN", "program": "dft", "energy_above_hull_meV_per_atom": 0, "magnetic_order": "none"}, "notes_on_the_results": {"notes": ["Without the coupling, the valence edge at Γ is a threefold level. With it, the second pair of levels there lies under 1 meV lower than the first, and the third 3.3 meV lower. The closest fit to one threefold level has a split-off energy of 3.3 meV. That doesn't count as a value, since without the coupling another level lies only 152 meV beyond it, and may be among those pairs.", "Without the coupling, the conduction edge isn't a threefold level that lies clear of the other bands, so it gets no split-off energy."]}, "run_times": {"this_property": ["r²SCAN+SOC single point with band energies (10 atoms, 4×4×4 k-mesh, with a search for the band edges over many further k-points): 24 s on 16 vCPUs (AMD EPYC)."]}}